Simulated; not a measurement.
{"formula": "Ca2IrBiN", "space_group": "P4/mmm", "property": "Bader charges", "method": {"name": "r²SCAN, with Bader's analysis of the density", "program": "our DFT code", "known_error": "In our tests on over 100 crystals, our DFT code's and VASP's mean charges of an element differed by 0.01 e in the median, and by about 0.3 e at most, in perchlorates, where our DFT code's match a calculation with all the electrons."}, "notes": ["A Bader charge is not an oxidation state: in a salt it's usually smaller, and in an alloy it also counts how the atoms share the space.", "Our own script averages the atoms' charges, and gives any maximum of the density on a bond between two like atoms of a non-metal or metalloid to those atoms.", "Electrons between the atoms, as in an electride, count as an atom's unless the density has a maximum there.", "The values leave out spin–orbit coupling."], "structure": {"cell": {"a": 5.427, "c": 3.713}, "sites": [["Ca", "2e", 0, 0.5, 0.5], ["Ir", "1a", 0, 0, 0], ["Bi", "1c", 0.5, 0.5, 0], ["N", "1b", 0, 0, 0.5]], "relaxed_in": "r²SCAN", "starting_structure": "a calculated one from the Alexandria database"}, "values": {"mean_charges_e": {"Ca": 1.43, "Ir": -0.26, "Bi": -1.26, "N": -1.33}, "mean_basin_volumes_Å3": {"Ca": 14.0, "Ir": 27.1, "Bi": 41.0, "N": 13.3}}, "ground_state": {"method": "r²SCAN", "program": "our DFT code", "energy_above_hull_meV_per_atom": 97, "magnetic_order": "none"}, "run_times": {"this_property": ["Our DFT code, r²SCAN single point with Bader charges (5 atoms, 800 k-points): 14 s on 4 vCPUs (AMD EPYC)."]}}